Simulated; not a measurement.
{"formula": "TlCrO3", "space_group": "Pnma", "property": "surface energy and band edges", "of": {"face": "(1 0 0)", "termination": "2 O, with TlO at 0.84 Å beneath it as cut"}, "method": {"name": "r²SCAN+U (U = 1 eV on Cr) on a slab, with HSE06 for the band edges that are marked so", "program": "dft", "known_error": "Magnets with a gap are untested, and on ten faces of other crystals ionisation energies were on average 0.8 eV too low in r²SCAN and 0.4 eV off in HSE06, and up to 1.7 and 1.1 too low. No slab in those tests had a U."}, "notes": ["The slab was started in the crystal's magnetic order, and no other was tried at the face.", "The band edges are the crystal's own, and leave out the face's states in the gap.", "The moments are sizes, for each element's outermost atoms, however deep those lie. Each is within a sphere whose radius is about 0.4 of its atom's shortest bond, so a change in that bond at the face changes the value by that alone.", "The cut breaks 14.7 Tl–O (2.29 to 2.52 Å) and 9.8 Cr–O (1.99 Å) bonds per nm², for the two new faces together.", "With a U, the d or f electrons at a face may have several states, and no other was sought.", "The slab is bare and stoichiometric. A learned potential (PET-OMat) chose its cut and starting positions, from which r²SCAN+U relaxed it, with its middle held. A reconstruction may have been missed.", "The remaining notes are on the crystal's structure and ground state.", "In our tests on oxides, the gap in r²SCAN with a U missed measured ones by 0.5 eV on average, and was about as often too wide as too narrow.", "r²SCAN+U can choose the wrong magnetic order, or give one to a crystal that really has none."], "structure": {"cell": {"a": 5.43, "b": 7.675, "c": 5.323}, "sites": [["Tl", "4c", 0.0477, 0.25, 0.4853], ["Cr", "4a", 0, 0, 0], ["O", "4c", 0.4525, 0.25, 0.6068], ["O", "8d", 0.2014, 0.5571, 0.699]], "relaxed_in": "r²SCAN+U (U = 1 eV on Cr)", "starting_structure": "a calculated one from the Materials Project", "slab": {"atoms": 60, "thickness_A": 16.3, "surface_cell": {"a": 5.32, "b": 7.68, "gamma": 90.0}}}, "values": {"surface_energy_J_per_m2": 1.41, "ionisation_energy_eV": 5.9, "electron_affinity_eV": 5.41, "ionisation_energy_hse06_eV": 6.64, "electron_affinity_hse06_eV": 5.24, "gap_at_face_eV": 0.32, "filled_surface_states_above_valence_top_eV": 0.17, "tensile_surface_stress_averaged_over_directions_N_per_m": 1.0, "outer_atoms_move_out_from_slab_middle_A": {"O": -0.19}, "moment_within_spheres_of_topmost_atoms_μB": {"Cr": 2.28}, "their_moment_within_spheres_in_the_crystal_μB": {"Cr": 2.41}}, "ground_state": {"method": "r²SCAN+U", "program": "dft", "energy_above_hull_meV_per_atom": 50, "magnetic_order": "antiferromagnetic"}, "notes_on_the_results": {"notes": ["The values leave out spin–orbit coupling, which takes the crystal's gap from 0.49 to 0.50 eV, and can move both band edges."]}, "run_times": {"this_property": ["The learned potential PET-OMat, first guess at the structure, which DFT may not use (20 atoms): 7 s on 4 vCPUs (Intel Xeon).", "The learned potential PET-OMat, screening and relaxations of candidate slabs, 4 runs: from 2.4 min (at most 96 atoms, 1 face) to 3.6 min (at most 200 atoms, 2 faces) on 16 vCPUs, summing to 11 min.", "r²SCAN+U relaxation in a fixed cell, 7 runs (spin-polarised, cell with vacuum): from 31 s (40 atoms, 15 k-points, 5 steps) to 4.1 min (120 atoms, 9 k-points, 6 steps) on 16 vCPUs, summing to 18 min.", "r²SCAN+U single point, 15 runs (spin-polarised): from 11 s (20 atoms, 168 k-points) to 12 min (60 atoms, 110 k-points, cell with vacuum) on 16 vCPUs, summing to 37 min.", "r²SCAN+U single point with band energies, 3 runs (spin-polarised): from 11 s (20 atoms, 96 k-points, bands at 1 k-point) to 3.1 min (120 atoms, 12 k-points, bands at 17 k-points, cell with vacuum) on 16 vCPUs (AMD EPYC), summing to 6.0 min.", "r²SCAN+U single point with band energies (20 atoms, 32 k-points, bands at 1 k-point, spin-polarised): 14 s on 4 vCPUs (AMD EPYC).", "HSE06 single point with band energies (20 atoms, 32 k-points, bands at 1 k-point, spin-polarised): 52 s on 16 vCPUs (AMD EPYC).", "HSE06 single point, 3 runs (spin-polarised, cell with vacuum): from 4.5 min (40 atoms, 12 k-points) to 14 min (80 atoms, 6 k-points) on 16 vCPUs (AMD EPYC), summing to 23 min.", "Together these used 26 vCPU-hours.", "These runs were for 3 cuts of its faces together."]}}